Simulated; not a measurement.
{"formula": "Mg6Ir2Au", "space_group": "P-3m1", "property": "optical response and colour of a metal", "method": {"name": "r²SCAN", "program": "dft", "known_error": "In our tests on 21 metals, its reflectance near 633 nm missed the measured one by 4 percentage points in the median, but by 19 to 28 in copper, TiN and AuAl₂, and in an earlier test by 38 in VN."}, "notes": ["The spectrum is that of independent particles, without local fields or spin–orbit coupling. The free electrons' damping isn't calculated, but taken as 0.1 eV. The transitions between bands are smeared by 0.1 eV, and their lifetimes, which would smooth peaks and dips, are left out.", "A reflectance is a flat surface's at normal incidence, and the colour is that of its mirror reflection in daylight. They and ε are means over polarisations. The film is free-standing and has that mean ε, and the sunlight is AM1.5G. The sphere is far smaller than the wavelength, and a value for a range is a mean over photon energy. The dip is the lowest clear local minimum from 390 to 750 nm, and its place is only rough.", "The lowest plasmon is taken as the first energy at which ε₁ rises through zero with an ε₂ under 2, or under 5 if that zero is sharp. The strongest peak of energy loss can lie far higher. Over 8 eV ε₁ often grazes zero, so the plasmon can be many eV wide, and another zero could have counted. Its energy hasn't been tested against measurement."], "structure": {"cell": {"a": 4.547, "c": 8.496}, "sites": [["Mg", "2c", 0, 0, 0.306], ["Mg", "2d", "1/3", "2/3", 0.0964], ["Mg", "2d", "1/3", "2/3", 0.4356], ["Ir", "2d", "1/3", "2/3", 0.7557], ["Au", "1a", 0, 0, 0]], "relaxed_in": "r²SCAN", "starting_structure": "a calculated one from the Alexandria database"}, "values": {"unscreened_plasma_energy_of_free_electrons_eV": 4.78, "least_unscreened_plasma_energy_over_polarisations_eV": 4.35, "polarisation_of_plasmon_and_onset": "across c", "lowest_plasmon_eV": 13.29, "interband_onset_eV": null, "reflectance_percent": {"450 nm": 53, "550 nm": 52, "633 nm": 56, "650 nm": 57}, "permittivity_at_633_nm": {"ε1": -4.2, "ε2": 15}, "dip_in_reflectance": {"wavelength_nm": 560, "reflectance_percent": 52}, "interband_ε2": {"0.5 eV": 57, "0.75 eV": 65, "1 eV": 42, "1.25 eV": 25, "1.5 eV": 17, "2 eV": 15, "3 eV": 13, "5 eV": 4.0}, "plasmonic_quality_−ε1/ε2_at_633_nm": 0.28, "colour_CIELAB": {"L*": 78, "a*": 2, "b*": 0, "C*": 2}, "sunlight_absorbed_by_an_opaque_piece_percent": 37, "daylight_through_a_10_nm_film_percent": 28, "width_of_hyperbolic_range_eV": 0.0, "absorption_of_a_small_sphere_in_water_um2_per_um3": {"400 to 700 nm": 18, "700 to 1350 nm": 5.5}, "mean_interband_ε2_from_800_to_2500_nm": 41}, "ground_state": {"method": "r²SCAN", "program": "dft", "energy_above_hull_meV_per_atom": 59, "magnetic_order": "none"}, "notes_on_the_results": {"notes": ["The free electrons' plasma energy is 4.78 eV (5.0 across c and 4.4 along c). The plasmon is given for light polarised across c, where the crystal conducts best. With the transitions between bands, the lowest plasmon lies at 13.29 eV, where that polarisation's ε₁ rises through zero and ε₂, with the free electrons' part, is 1.1.", "For light polarised across c, the ε₂ of the transitions between bands is already over 1 at 0.3 eV, the lowest energy that is looked at, so no onset is given. A clear window, in which it stays under 1 just above the plasmon, is looked for only where the plasmon lies under 5 eV.", "At 633 nm, depending on the polarisation, it reflects 55% across c and 57% along c, a contrast of 2 points.", "Between 0.5 and 5 eV, a small sphere of it in water absorbs with its most prominent peak at 4.91 eV, where its cross-section for each volume is 123 μm² per μm³ and ε is −2.6 + 4.1i for the polarisation that absorbs most. The sphere's plasmon needs ε₁ near −3.5 and a small ε₂."]}, "run_times": {"this_property": ["r²SCAN single point with independent-particle optics (9 atoms, 450 k-points, 114 bands, k·p interpolation between the k-points): 73 s on 4 vCPUs (AMD EPYC)."]}}